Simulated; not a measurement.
{"formula": "CsRbPuO3", "space_group": "C2/c", "property": "magnetic ground state among collinear orders", "method": {"name": "r²SCAN+U (U = 1 eV on Pu)", "program": "dft", "known_error": "Our tests don't give its error for the magnetic order of a compound of Np or Pu, and it can choose the wrong order, or give one to a crystal that really has none."}, "notes": ["The moments are spins alone, and a site's is that within a sphere whose radius is about 0.4 of its atom's shortest bond.", "A label such as O1 counts that element's sites, in the structure's order.", "The values with spin–orbit coupling rest on a further run, with no atom moved and the spins started along c. All the others leave it out. A small change in an actinide's spin doesn't show that the coupling matters little.", "The moments on plutonium are the spins alone, without the orbital moment, which opposes the spin and is usually as large or larger. The real moments on plutonium, and their order, may be quite different, or they may vanish."], "caution": "Some of these results are doubtful; see the notes after them.", "structure": {"cell": {"a": 6.968, "b": 13.938, "c": 6.14, "beta": 100.84}, "sites": [["Cs", "4e", 0, 0.09, 0.25], ["Rb", "4e", 0, 0.726, 0.25], ["Pu", "4e", 0, 0.442, 0.25], ["O", "4e", 0, 0.2939, 0.25], ["O", "8f", 0.1802, 0.4625, 0.9863]], "relaxed_in": "r²SCAN+U (U = 1 eV on Pu)", "starting_structure": "a calculated one from the Alexandria database"}, "values": {"magnetic_order": "ferromagnetic", "kind_of_order_is_decided_in_this_method": false, "net_moment_μB_per_formula_unit": 4.0, "magnetisation_T": 0.32, "site_moments_μB": {"Pu": 3.35, "O1": -0.05, "O2": -0.06}, "with_spin_orbit": {"sizes_of_spin_moments_μB": {"Pu": 3.2}, "net_spin_moment_μB_per_formula_unit": 3.86}, "without_it_on_the_same_k_points": {"sizes_of_spin_moments_μB": {"Pu": 3.35}, "net_spin_moment_μB_per_formula_unit": 4.0}, "list_of_orders": [{"order": "spins opposed in none of the Pu–Pu pairs at 3.47 Å and half at 6.80 Å", "energy_meV_per_magnetic_atom": -0.2}, {"order": "parallel spins", "energy_meV_per_magnetic_atom": 0}, {"order": "spins opposed in none of the Pu–Pu pairs at 3.47 Å and all at 6.80 Å", "energy_meV_per_magnetic_atom": 0.1}, {"order": "spins opposed in 1/4 of the Pu–Pu pairs at 3.47 Å and 1/4 at 6.80 Å", "energy_meV_per_magnetic_atom": 4.7}, {"order": "spins opposed in all of the Pu–Pu pairs at 3.47 Å and half at 6.80 Å", "energy_meV_per_magnetic_atom": 18.6}]}, "ground_state": {"method": "r²SCAN+U", "program": "dft", "energy_above_hull_meV_per_atom": 78}, "notes_on_the_results": {"notes": ["By their coarse meshes of k-points, the list's energies can be several meV off.", "The magnetic order is undecided, since the lowest states are too close to rank with confidence. One of them has opposed spins and no net moment, and the values are for another.", "No state is clearly lower than this one, of those found from ten collinear starts. The list's distances and energies, per Pu, are from rougher runs with fewer k-points, on the structure relaxed from parallel spins. With the full k-points, and relaxed only where that promised a gain, the best other state lies 0.2 meV per Pu lower. That is so slight that parallel spins are shown by convention. The list leaves out further states, from +9.4 up.", "The electrons with a U may settle in several states, and this is the lowest that a search found in this cell."]}}